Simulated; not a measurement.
{"series": "Responses to fields and strains: Zn0.67Mg0.33O with n Sr on cation sites, in a cell of 48 formula units, stress-free", "what_changes": "the number n", "about": "These values are gathered from the members' own records, and the series may have further members that aren't given here. A pair of members is compared in the methods that have both. The methods disagree on it if two put it in opposite orders, each by more than any stated margin, and it's otherwise too close to tell if one is within that margin. Signs are counted likewise. A percentage is null where the mean size is within the margin. Agreement between methods doesn't show that they're right.", "quantities": [{"quantity": "the wurtzite phase's static permittivity along c", "methods_and_checks": ["DFT, for one domain at 0 K, from structures that the learned potential PET-MAD proposed. Each functional has its own relaxations. Against measurements, the static permittivity of stress-free cells in r²SCAN+rVV10 had errors of +12 to +18% (2 values) in ZnO and its alloys."], "members": [{"member": "n = 0 (Zn32Mg16O48)", "r²SCAN+rVV10": 8.22, "r²SCAN": 8.32, "PBEsol": 9.02, "LDA": 8.49, "HSE06": 8.06}, {"member": "n = 2 (Zn30Mg16Sr2O48)", "r²SCAN+rVV10": 8.47, "r²SCAN": 8.56, "PBEsol": 9.24, "LDA": 8.73, "HSE06": 8.29}, {"member": "n = 4 (Zn28Mg16Sr4O48)", "r²SCAN+rVV10": 8.82, "r²SCAN": 8.93, "PBEsol": 9.58, "LDA": 9.07, "HSE06": 8.64}, {"member": "n = 8 (Zn24Mg16Sr8O48)", "r²SCAN+rVV10": 8.92, "r²SCAN": 9.04, "PBEsol": 9.69, "LDA": 9.18, "HSE06": 8.97}], "agreement": {"margin": 0.05, "all methods": {"on_each_member's_sign": {"agree": 4, "disagree": 0}, "on_each_pair's_order": {"agree": 6, "disagree": 0}}, "r²SCAN against r²SCAN+rVV10": {"on_each_member's_sign": {"agree": 4, "disagree": 0}, "on_each_pair's_order": {"agree": 6, "disagree": 0}, "mean_difference": 0.105, "mean_absolute_difference_as_percent_of_the_mean_size": 1.2, "mean_absolute_difference_in_changes_between_members_as_percent_of_their_mean_size": 4.1}, "PBEsol against r²SCAN+rVV10": {"on_each_member's_sign": {"agree": 4, "disagree": 0}, "on_each_pair's_order": {"agree": 6, "disagree": 0}, "mean_difference": 0.775, "mean_absolute_difference_as_percent_of_the_mean_size": 9.0, "mean_absolute_difference_in_changes_between_members_as_percent_of_their_mean_size": 4.9}, "LDA against r²SCAN+rVV10": {"on_each_member's_sign": {"agree": 4, "disagree": 0}, "on_each_pair's_order": {"agree": 6, "disagree": 0}, "mean_difference": 0.26, "mean_absolute_difference_as_percent_of_the_mean_size": 3.0, "mean_absolute_difference_in_changes_between_members_as_percent_of_their_mean_size": 2.4}, "HSE06 against r²SCAN+rVV10": {"on_each_member's_sign": {"agree": 4, "disagree": 0}, "on_each_pair's_order": {"agree": 6, "disagree": 0}, "mean_difference": -0.118, "mean_absolute_difference_as_percent_of_the_mean_size": 1.7, "mean_absolute_difference_in_changes_between_members_as_percent_of_their_mean_size": 29.0}}}, {"quantity": "the wurtzite phase's e33, in C/m²", "methods_and_checks": ["DFT, for one domain at 0 K, from structures that the learned potential PET-MAD proposed. Each functional has its own relaxations. Against measurements, the constants e of stress-free cells in r²SCAN+rVV10 had errors of +9 to +43% (3 values) in ZnO and its alloys."], "members": [{"member": "n = 0 (Zn32Mg16O48)", "r²SCAN+rVV10": 1.45, "r²SCAN": 1.39, "PBEsol": 1.38, "LDA": 1.45, "HSE06": 1.31}, {"member": "n = 2 (Zn30Mg16Sr2O48)", "r²SCAN+rVV10": 1.51, "r²SCAN": 1.44, "PBEsol": 1.45, "LDA": 1.53, "HSE06": 1.36}, {"member": "n = 4 (Zn28Mg16Sr4O48)", "r²SCAN+rVV10": 1.56, "r²SCAN": 1.5, "PBEsol": 1.51, "LDA": 1.58, "HSE06": 1.42}, {"member": "n = 8 (Zn24Mg16Sr8O48)", "r²SCAN+rVV10": 1.44, "r²SCAN": 1.42, "PBEsol": 1.44, "LDA": 1.48, "HSE06": 1.48}], "agreement": {"margin": 0.015, "all methods": {"on_each_member's_sign": {"agree": 4, "disagree": 0}, "on_each_pair's_order": {"agree": 3, "disagree": 2, "too_close_to_tell": 1}}, "r²SCAN against r²SCAN+rVV10": {"on_each_member's_sign": {"agree": 4, "disagree": 0}, "on_each_pair's_order": {"agree": 5, "disagree": 0, "too_close_to_tell": 1}, "mean_difference": -0.0525, "mean_absolute_difference_as_percent_of_the_mean_size": 3.5, "mean_absolute_difference_in_changes_between_members_as_percent_of_their_mean_size": 35.7}, "PBEsol against r²SCAN+rVV10": {"on_each_member's_sign": {"agree": 4, "disagree": 0}, "on_each_pair's_order": {"agree": 4, "disagree": 0, "too_close_to_tell": 2}, "mean_difference": -0.045, "mean_absolute_difference_as_percent_of_the_mean_size": 3.0, "mean_absolute_difference_in_changes_between_members_as_percent_of_their_mean_size": 52.4}, "LDA against r²SCAN+rVV10": {"on_each_member's_sign": {"agree": 4, "disagree": 0}, "on_each_pair's_order": {"agree": 5, "disagree": 0, "too_close_to_tell": 1}, "mean_difference": 0.02, "mean_absolute_difference_as_percent_of_the_mean_size": 1.3, "mean_absolute_difference_in_changes_between_members_as_percent_of_their_mean_size": 28.6}, "HSE06 against r²SCAN+rVV10": {"on_each_member's_sign": {"agree": 4, "disagree": 0}, "on_each_pair's_order": {"agree": 3, "disagree": 2, "too_close_to_tell": 1}, "mean_difference": -0.0975, "mean_absolute_difference_as_percent_of_the_mean_size": 7.9, "mean_absolute_difference_in_changes_between_members_as_percent_of_their_mean_size": 135.7}}}, {"quantity": "the wurtzite phase's d33 with its plane clamped, in pm/V", "methods_and_checks": ["DFT, for one domain at 0 K, from structures that the learned potential PET-MAD proposed. Each functional has its own relaxations. Against measurements, the constants d of stress-free cells in r²SCAN+rVV10 had errors of +71 to +122% (2 values) in ZnO and its alloys."], "members": [{"member": "n = 0 (Zn32Mg16O48)", "r²SCAN+rVV10": 7.35, "r²SCAN": 7.04, "PBEsol": 7.26, "LDA": 7.02, "HSE06": 6.65}, {"member": "n = 2 (Zn30Mg16Sr2O48)", "r²SCAN+rVV10": 8.45, "r²SCAN": 8.03, "PBEsol": 8.41, "LDA": 8.19, "HSE06": 7.51}, {"member": "n = 4 (Zn28Mg16Sr4O48)", "r²SCAN+rVV10": 9.4, "r²SCAN": 9.02, "PBEsol": 9.49, "LDA": 9.23, "HSE06": 8.41}, {"member": "n = 8 (Zn24Mg16Sr8O48)", "r²SCAN+rVV10": 9.02, "r²SCAN": 8.95, "PBEsol": 9.62, "LDA": 9.01, "HSE06": 9.83}], "agreement": {"margin": 0.05, "all methods": {"on_each_member's_sign": {"agree": 4, "disagree": 0}, "on_each_pair's_order": {"agree": 5, "disagree": 1}}, "r²SCAN against r²SCAN+rVV10": {"on_each_member's_sign": {"agree": 4, "disagree": 0}, "on_each_pair's_order": {"agree": 6, "disagree": 0}, "mean_difference": -0.295, "mean_absolute_difference_as_percent_of_the_mean_size": 3.4, "mean_absolute_difference_in_changes_between_members_as_percent_of_their_mean_size": 16.7}, "PBEsol against r²SCAN+rVV10": {"on_each_member's_sign": {"agree": 4, "disagree": 0}, "on_each_pair's_order": {"agree": 5, "disagree": 1}, "mean_difference": 0.14, "mean_absolute_difference_as_percent_of_the_mean_size": 2.4, "mean_absolute_difference_in_changes_between_members_as_percent_of_their_mean_size": 32.7}, "LDA against r²SCAN+rVV10": {"on_each_member's_sign": {"agree": 4, "disagree": 0}, "on_each_pair's_order": {"agree": 6, "disagree": 0}, "mean_difference": -0.192, "mean_absolute_difference_as_percent_of_the_mean_size": 2.3, "mean_absolute_difference_in_changes_between_members_as_percent_of_their_mean_size": 15.6}, "HSE06 against r²SCAN+rVV10": {"on_each_member's_sign": {"agree": 4, "disagree": 0}, "on_each_pair's_order": {"agree": 5, "disagree": 1}, "mean_difference": -0.455, "mean_absolute_difference_as_percent_of_the_mean_size": 10.1, "mean_absolute_difference_in_changes_between_members_as_percent_of_their_mean_size": 83.9}}}, {"quantity": "the wurtzite phase's thickness coupling kt², in %", "methods_and_checks": ["DFT, for one domain at 0 K, from structures that the learned potential PET-MAD proposed. Each functional has its own relaxations. This quantity wasn't checked against measurements in ZnO."], "members": [{"member": "n = 0 (Zn32Mg16O48)", "r²SCAN+rVV10": 12.8, "r²SCAN": 11.7, "PBEsol": 11.2, "LDA": 11.9, "HSE06": 10.9}, {"member": "n = 2 (Zn30Mg16Sr2O48)", "r²SCAN+rVV10": 14.6, "r²SCAN": 13.3, "PBEsol": 13.0, "LDA": 13.9, "HSE06": 12.2}, {"member": "n = 4 (Zn28Mg16Sr4O48)", "r²SCAN+rVV10": 15.8, "r²SCAN": 14.6, "PBEsol": 14.5, "LDA": 15.4, "HSE06": 13.5}, {"member": "n = 8 (Zn24Mg16Sr8O48)", "r²SCAN+rVV10": 14.1, "r²SCAN": 13.7, "PBEsol": 13.9, "LDA": 14.1, "HSE06": 15.5}], "agreement": {"margin": 0.15, "all methods": {"on_each_member's_sign": {"agree": 4, "disagree": 0}, "on_each_pair's_order": {"agree": 4, "disagree": 2}}, "r²SCAN against r²SCAN+rVV10": {"on_each_member's_sign": {"agree": 4, "disagree": 0}, "on_each_pair's_order": {"agree": 5, "disagree": 1}, "mean_difference": -1.0, "mean_absolute_difference_as_percent_of_the_mean_size": 7.0, "mean_absolute_difference_in_changes_between_members_as_percent_of_their_mean_size": 29.5}, "PBEsol against r²SCAN+rVV10": {"on_each_member's_sign": {"agree": 4, "disagree": 0}, "on_each_pair's_order": {"agree": 5, "disagree": 1}, "mean_difference": -1.18, "mean_absolute_difference_as_percent_of_the_mean_size": 8.2, "mean_absolute_difference_in_changes_between_members_as_percent_of_their_mean_size": 47.4}, "LDA against r²SCAN+rVV10": {"on_each_member's_sign": {"agree": 4, "disagree": 0}, "on_each_pair's_order": {"agree": 5, "disagree": 1}, "mean_difference": -0.5, "mean_absolute_difference_as_percent_of_the_mean_size": 3.5, "mean_absolute_difference_in_changes_between_members_as_percent_of_their_mean_size": 31.6}, "HSE06 against r²SCAN+rVV10": {"on_each_member's_sign": {"agree": 4, "disagree": 0}, "on_each_pair's_order": {"agree": 4, "disagree": 2}, "mean_difference": -1.3, "mean_absolute_difference_as_percent_of_the_mean_size": 14.0, "mean_absolute_difference_in_changes_between_members_as_percent_of_their_mean_size": 124.2}}}, {"quantity": "the wurtzite phase's C33, in GPa", "methods_and_checks": ["DFT, for one domain at 0 K, from structures that the learned potential PET-MAD proposed. Each functional has its own relaxations. Against measurements, the stiffness of stress-free cells in r²SCAN+rVV10 had errors of −19 to +14% (5 values) in ZnO and its alloys."], "members": [{"member": "n = 0 (Zn32Mg16O48)", "r²SCAN+rVV10": 197.0, "r²SCAN": 197.0, "PBEsol": 190.0, "LDA": 206.0, "HSE06": 198.0}, {"member": "n = 2 (Zn30Mg16Sr2O48)", "r²SCAN+rVV10": 179.0, "r²SCAN": 180.0, "PBEsol": 172.0, "LDA": 187.0, "HSE06": 182.0}, {"member": "n = 4 (Zn28Mg16Sr4O48)", "r²SCAN+rVV10": 166.0, "r²SCAN": 166.0, "PBEsol": 159.0, "LDA": 172.0, "HSE06": 169.0}, {"member": "n = 8 (Zn24Mg16Sr8O48)", "r²SCAN+rVV10": 160.0, "r²SCAN": 158.0, "PBEsol": 150.0, "LDA": 164.0, "HSE06": 151.0}], "agreement": {"margin": 1.5, "all methods": {"on_each_member's_sign": {"agree": 4, "disagree": 0}, "on_each_pair's_order": {"agree": 6, "disagree": 0}}, "r²SCAN against r²SCAN+rVV10": {"on_each_member's_sign": {"agree": 4, "disagree": 0}, "on_each_pair's_order": {"agree": 6, "disagree": 0}, "mean_difference": -0.25, "mean_absolute_difference_as_percent_of_the_mean_size": 0.4, "mean_absolute_difference_in_changes_between_members_as_percent_of_their_mean_size": 7.3}, "PBEsol against r²SCAN+rVV10": {"on_each_member's_sign": {"agree": 4, "disagree": 0}, "on_each_pair's_order": {"agree": 6, "disagree": 0}, "mean_difference": -7.75, "mean_absolute_difference_as_percent_of_the_mean_size": 4.4, "mean_absolute_difference_in_changes_between_members_as_percent_of_their_mean_size": 7.3}, "LDA against r²SCAN+rVV10": {"on_each_member's_sign": {"agree": 4, "disagree": 0}, "on_each_pair's_order": {"agree": 6, "disagree": 0}, "mean_difference": 6.75, "mean_absolute_difference_as_percent_of_the_mean_size": 3.8, "mean_absolute_difference_in_changes_between_members_as_percent_of_their_mean_size": 13.7}, "HSE06 against r²SCAN+rVV10": {"on_each_member's_sign": {"agree": 4, "disagree": 0}, "on_each_pair's_order": {"agree": 6, "disagree": 0}, "mean_difference": -0.5, "mean_absolute_difference_as_percent_of_the_mean_size": 2.3, "mean_absolute_difference_in_changes_between_members_as_percent_of_their_mean_size": 30.6}}}]}